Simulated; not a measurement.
{"material": "amorphous SiO₂/largely crystalline HfO₂ with an oxide layer of 75% Ti and 25% Pm", "family": "dipole layers between amorphous silica and largely crystalline hafnia", "design": {"dopant": "Ti", "codopant": "Pm", "share": 25}, "added_cations_1e14_per_cm2": {"Pm": 1.81, "Ti": 5.44}, "method": "Learned potentials made this structure. NEP89 quenched the two films, and PET-MAD relaxed them, and then, with every mass set to 25 u, melted the middle of the stack at 5000 K, held it at 3200 K for 4.5 ps, cooled it to 1400 K in 9 ps and then to 100 K, and relaxed it. r²SCAN in our DFT code at 500 eV (PAW, Γ point, dipole correction) then relaxed it for up to 12 steps, towards 0.12 eV/Å. Atoms tagged 0 stayed where the potentials put them, and those tagged 2 moved as one body. The undoped stacks' and crystalline oxides' values were calculated beforehand in our DFT code, with the same PAW files. A threshold shift is the vacuum step of a blank, which is the same stack with a layer of HfO₂, less this stack's. The learned potential is poor for open 4f shells, so it melted La in place of Pm, and only the DFT relaxation tells the two apart. There Pm is trivalent, with its 4f electrons held in the core, so their levels are left out of the gap.", "check_against_measurements": "This method missed its check: for six elements, differences between mean shifts were 0.32 V off, where 0.25 was allowed and predicting no change gives 0.44. That supports a large change's direction, and not its size. The other quantities are unchecked. No measured shift was compared for Pm. Measured with Ti alone, in other stacks: about +0.25 V for 1 nm of its oxide (Maeng et al., Applied Physics Letters 96, 082905, 2010).", "limits": "There is no silicon channel, gate metal or fixed charge, and the layer was put at the interface by hand. The potentials have no explicit long-range electrostatics. PET-MAD's energies favour large dipoles more than r²SCAN's do, so it probably exaggerates differences between layers. The slab's free faces can set its gap. The melt's height is fixed by an assumed volume for each oxide, which the added thickness mostly repeats.", "note": "This is one small glass. Its step scatters from glass to glass by 0.6 to 1.2 V, depending on the layer, so only the mean of many is a prediction. A state's shares are as our DFT code divides it among the atoms, and another division would give other shares.", "caution": "Some of these results are doubtful; see the notes after them.", "zero_of_the_shifts": "The blank only adds HfO₂ to HfO₂, which should shift nothing, yet its vacuum step lies 0.26 ± 0.05 V from that of the stack with no layer, for an unknown cause. So the zero of these shifts is unsure by about that much, and those from the blank were mostly more negative than the measured ones. This layer's mean shift is negative from the blank and positive from the stack with no layer, so the calculation doesn't show which way it moves a threshold.", "threshold_shift_of_all_cells_V": {"mean": -0.133, "standard_error": 0.073, "cells": 127, "mean_from_the_stack_with_no_layer": 0.135}, "left_out_of_the_mean_because": "the gap was under 0.2 eV", "r2SCAN": {"vacuum_step_hafnia_less_silica_eV": -2.929, "slab_gap_eV": 0.071, "highest_filled_state_shares": {"Si": 0.08, "O": 0.92, "Hf": 0.0, "Pm": 0.0, "Ti": 0.0}, "lowest_empty_state_shares": {"Si": 0.0, "O": 0.21, "Hf": 0.04, "Pm": 0.0, "Ti": 0.75}, "threshold_shift_V": 1.511, "largest_force_left_eV_per_angstrom": 0.072, "dopants": {"Pm": {"effective_coordination_number": 4.64, "oxygen_bond_angstrom": 2.345, "share_of_its_oxygens_on_Si": 0.67, "share_of_its_oxygens_on_Hf": 0.5}, "Ti": {"effective_coordination_number": 4.92, "oxygen_bond_angstrom": 1.914, "share_of_its_oxygens_on_Si": 0.12, "share_of_its_oxygens_on_Hf": 0.75}}, "Si_O_Si_bridges": 42, "oxygens_on_one_Si": 12, "O_O_bonds": 0}, "structure_from_the_learned_potentials": {"cell_angstrom": [10.5, 10.5, 28.0], "elements": "Si O O Si Si Si Si O O Si Si O Si O O O O O O Si O O Si O O O O Si O Si O Si O O O O O O Si O O O Si O Si O Si Si O Si O Si Si O O Si O O O O O O O Si O Si O O O O O O O O O Hf Hf Hf O O O Hf O Hf O Hf O Hf Hf Hf O O O Hf O O Hf Hf O O Hf Hf O O O Hf O O Hf O O Hf O O O O O Hf Hf O O Hf O O Hf O O Hf Hf O O O O O O O O O O O Hf O O O O Pm O O Ti Ti Ti O Pm O O Ti Ti O O O O O Ti O O O O", "tags": "00011000001101010111011001100101111101110100111110001101111001001010101012121222221222212211211211212121112211121121212211221222211121121121112211111111111111111111111", "positions_angstrom": [[0.76, 0.581, 5.704], [4.452, 4.374, 7.87], [8.65, 3.185, 6.593], [9.107, 3.654, 10.145], [2.02, 7.691, 11.266], [4.683, 7.5, 6.404], [5.706, 1.906, 5.797], [0.191, 9.733, 6.411], [2.17, 0.05, 5.052], [8.631, 1.666, 6.004], [7.316, 5.899, 10.468], [3.266, 3.694, 10.404], [9.533, 9.768, 7.554], [8.111, 3.864, 14.24], [4.379, 6.017, 5.791], [0.694, 6.753, 11.109], [1.183, 1.844, 6.63], [1.225, 1.504, 10.223], [5.158, 0.664, 11.923], [8.443, 0.083, 12.469], [5.341, 3.475, 5.532], [5.653, 10.258, 9.361], [8.069, 8.871, 15.213], [3.704, 10.429, 7.307], [3.813, 7.754, 7.76], [5.987, 6.09, 11.398], [2.342, 8.362, 9.848], [9.352, 4.511, 7.197], [2.787, 3.875, 5.893], [10.057, 5.872, 11.784], [4.206, 8.718, 5.413], [8.625, 2.335, 14.293], [10.106, 10.176, 9.057], [8.535, 6.435, 11.47], [3.34, 10.416, 14.008], [7.388, 9.977, 11.389], [7.197, 1.58, 5.254], [10.275, 5.826, 13.375], [3.187, 4.422, 8.947], [9.196, 2.057, 10.078], [8.646, 0.603, 7.247], [3.059, 2.255, 14.802], [1.56, 3.396, 6.841], [2.054, 3.38, 8.386], [2.37, 7.416, 8.465], [5.02, 6.915, 13.594], [4.833, 7.122, 11.988], [2.727, 2.118, 10.442], [2.659, 5.904, 9.104], [7.62, 7.162, 7.552], [9.89, 1.242, 5.011], [4.726, 0.668, 8.337], [5.818, 10.02, 10.977], [2.299, 3.117, 17.43], [8.622, 8.436, 7.549], [10.258, 0.793, 10.224], [7.214, 6.731, 9.099], [3.757, 1.375, 9.452], [0.377, 10.285, 17.625], [9.582, 4.357, 8.793], [0.354, 4.46, 6.562], [3.307, 6.746, 11.672], [4.675, 0.869, 5.077], [4.265, 4.461, 6.246], [9.872, 0.1, 11.664], [3.661, 10.243, 5.682], [1.061, 7.48, 7.628], [8.454, 5.859, 6.968], [1.766, 8.75, 12.482], [5.608, 1.663, 7.414], [7.606, 4.294, 10.383], [6.298, 7.531, 6.665], [5.073, 4.956, 19.257], [6.749, 1.495, 22.987], [10.313, 6.911, 17.283], [5.31, 1.494, 21.461], [4.062, 6.603, 15.398], [0.066, 4.99, 21.457], [6.423, 10.243, 21.174], [9.193, 4.988, 22.925], [3.897, 6.75, 20.982], [0.061, 1.494, 21.458], [2.432, 1.475, 19.318], [5.308, 8.496, 21.467], [3.895, 10.247, 20.978], [7.896, 10.243, 22.559], [9.155, 3.234, 20.974], [3.573, 6.816, 18.851], [7.899, 6.742, 22.559], [7.899, 3.239, 22.557], [0.573, 4.899, 15.706], [2.604, 5.014, 19.085], [3.937, 8.499, 22.939], [1.118, 4.82, 17.649], [10.321, 5.031, 19.24], [9.149, 6.744, 20.974], [3.886, 10.36, 18.877], [9.125, 10.17, 18.762], [1.497, 8.494, 22.986], [7.512, 6.65, 17.345], [2.646, 6.744, 22.563], [8.89, 3.166, 18.849], [6.432, 3.242, 21.166], [10.271, 1.438, 19.38], [5.051, 3.194, 13.544], [3.739, 3.206, 18.879], [1.182, 3.242, 21.166], [6.754, 4.99, 22.987], [6.426, 8.421, 17.554], [2.856, 0.446, 17.102], [5.386, 10.264, 17.328], [2.648, 3.242, 22.56], [5.325, 1.299, 15.287], [5.022, 8.528, 19.275], [1.175, 6.744, 21.173], [7.556, 3.43, 17.292], [1.173, 10.245, 21.172], [8.919, 6.709, 18.859], [2.644, 10.245, 22.563], [9.189, 8.494, 22.929], [2.808, 1.992, 12.094], [6.348, 4.999, 17.662], [3.939, 1.494, 22.935], [3.904, 3.24, 20.978], [6.638, 1.632, 16.92], [6.424, 6.745, 21.175], [1.502, 4.991, 22.986], [0.06, 8.495, 21.459], [5.315, 4.991, 21.462], [2.24, 6.98, 14.344], [3.7, 8.664, 15.641], [10.368, 8.41, 19.254], [9.145, 10.245, 20.972], [10.413, 3.031, 17.565], [2.506, 8.656, 18.776], [6.749, 8.493, 22.989], [8.882, 7.462, 14.945], [5.713, 5.158, 15.597], [1.496, 1.497, 22.988], [7.823, 4.977, 19.179], [0.284, 6.757, 15.159], [5.012, 1.537, 19.315], [3.942, 4.993, 22.931], [9.189, 1.489, 22.932], [6.522, 8.389, 15.426], [7.288, 5.813, 13.966], [8.004, 1.524, 15.563], [8.422, 9.688, 13.847], [2.252, 8.849, 14.264], [4.027, 0.068, 15.759], [4.207, 1.568, 13.195], [5.177, 8.585, 11.411], [1.359, 3.595, 13.816], [7.853, 1.248, 18.563], [8.269, 9.502, 16.746], [4.438, 3.427, 15.256], [1.193, 1.562, 17.975], [3.22, 4.778, 15.194], [10.087, 4.288, 11.324], [7.81, 8.546, 19.06], [2.274, 6.704, 17.173], [8.074, 1.582, 12.933], [1.033, 8.45, 17.652], [10.241, 2.262, 14.292], [4.944, 6.835, 17.343], [5.04, 3.174, 17.185], [0.919, 8.743, 15.589]]}, "structure_after_r2SCAN": {"cell_angstrom": [10.5, 10.5, 28.0], "elements": "Si O O Si Si Si Si O O Si Si O Si O O O O O O Si O O Si O O O O Si O Si O Si O O O O O O Si O O O Si O Si O Si Si O Si O Si Si O O Si O O O O O O O Si O Si O O O O O O O O O Hf Hf Hf O O O Hf O Hf O Hf O Hf Hf Hf O O O Hf O O Hf Hf O O Hf Hf O O O Hf O O Hf O O Hf O O O O O Hf Hf O O Hf O O Hf O O Hf Hf O O O O O O O O O O O Hf O O O O Pm O O Ti Ti Ti O Pm O O Ti Ti O O O O O Ti O O O O", "tags": "00011000001101010111011001100101111101110100111110001101111001001010101012121222221222212211211211212121112211121121212211221222211121121121112211111111111111111111111", "positions_angstrom": [[0.76, 0.581, 5.704], [4.452, 4.374, 7.87], [8.65, 3.185, 6.593], [9.135, 3.57, 10.099], [2.083, 7.62, 11.175], [4.683, 7.5, 6.404], [5.706, 1.906, 5.797], [0.191, 9.733, 6.411], [2.17, 0.05, 5.052], [8.631, 1.666, 6.004], [7.397, 5.811, 10.434], [3.275, 3.719, 10.387], [9.533, 9.768, 7.554], [8.22, 3.87, 14.076], [4.379, 6.017, 5.791], [0.77, 6.663, 11.018], [1.183, 1.844, 6.63], [1.252, 1.517, 10.172], [5.227, 0.587, 11.83], [8.538, 0.054, 12.354], [5.341, 3.475, 5.532], [5.682, 10.224, 9.295], [8.265, 8.771, 15.046], [3.704, 10.429, 7.307], [3.813, 7.754, 7.76], [6.082, 6.004, 11.375], [2.36, 8.37, 9.804], [9.352, 4.511, 7.197], [2.787, 3.875, 5.893], [10.176, 5.74, 11.699], [4.206, 8.718, 5.413], [8.752, 2.349, 14.104], [10.151, 10.14, 9.031], [8.629, 6.304, 11.471], [3.455, 10.359, 13.891], [7.483, 9.936, 11.284], [7.197, 1.58, 5.254], [10.527, 5.648, 13.265], [3.18, 4.448, 8.926], [9.208, 1.981, 10.003], [8.646, 0.603, 7.247], [3.213, 2.21, 14.684], [1.56, 3.396, 6.841], [2.054, 3.38, 8.386], [2.336, 7.424, 8.402], [5.165, 6.866, 13.497], [4.932, 7.066, 11.897], [2.737, 2.146, 10.386], [2.658, 5.92, 9.082], [7.62, 7.162, 7.552], [9.89, 1.242, 5.011], [4.726, 0.668, 8.337], [5.911, 9.958, 10.884], [2.546, 3.008, 17.297], [8.622, 8.436, 7.549], [10.314, 0.765, 10.165], [7.262, 6.697, 9.109], [3.797, 1.382, 9.461], [0.625, 10.19, 17.476], [9.582, 4.357, 8.793], [0.354, 4.46, 6.562], [3.399, 6.714, 11.598], [4.675, 0.869, 5.077], [4.265, 4.461, 6.246], [9.985, 0.068, 11.61], [3.661, 10.243, 5.682], [1.028, 7.468, 7.607], [8.454, 5.859, 6.968], [1.81, 8.649, 12.427], [5.608, 1.663, 7.414], [7.638, 4.202, 10.367], [6.298, 7.531, 6.665], [5.343, 4.844, 19.099], [7.017, 1.391, 22.814], [10.522, 6.815, 17.114], [5.579, 1.39, 21.288], [4.236, 6.53, 15.272], [0.334, 4.885, 21.284], [6.691, 10.139, 21.001], [9.462, 4.884, 22.752], [4.165, 6.645, 20.809], [0.329, 1.389, 21.285], [2.69, 1.37, 19.181], [5.577, 8.391, 21.294], [4.163, 10.143, 20.806], [8.164, 10.138, 22.386], [9.424, 3.13, 20.801], [3.812, 6.74, 18.698], [8.167, 6.638, 22.386], [8.168, 3.135, 22.384], [0.806, 4.797, 15.571], [2.875, 4.918, 18.911], [4.206, 8.395, 22.766], [1.374, 4.702, 17.49], [10.584, 4.93, 19.077], [9.417, 6.64, 20.801], [4.144, 10.257, 18.707], [9.372, 10.068, 18.585], [1.765, 8.39, 22.813], [7.747, 6.553, 17.193], [2.914, 6.64, 22.39], [9.135, 3.056, 18.674], [6.7, 3.138, 20.993], [10.521, 1.339, 19.22], [5.168, 3.136, 13.385], [4.002, 3.11, 18.714], [1.451, 3.137, 20.993], [7.023, 4.886, 22.814], [6.67, 8.315, 17.398], [3.102, 0.366, 16.965], [5.626, 10.151, 17.164], [2.916, 3.137, 22.387], [5.506, 1.214, 15.126], [5.283, 8.431, 19.123], [1.444, 6.639, 21.0], [7.779, 3.323, 17.157], [1.442, 10.141, 21.0], [9.166, 6.606, 18.691], [2.912, 10.141, 22.39], [9.458, 8.39, 22.756], [2.841, 1.994, 12.044], [6.593, 4.901, 17.486], [4.207, 1.39, 22.762], [4.172, 3.136, 20.805], [6.846, 1.539, 16.754], [6.692, 6.64, 21.002], [1.771, 4.887, 22.813], [0.328, 8.39, 21.286], [5.583, 4.887, 21.289], [2.41, 6.904, 14.25], [3.879, 8.587, 15.493], [10.632, 8.301, 19.094], [9.414, 10.14, 20.799], [10.659, 2.919, 17.402], [2.766, 8.579, 18.604], [7.018, 8.389, 22.816], [9.048, 7.35, 14.724], [5.905, 5.1, 15.442], [1.765, 1.393, 22.815], [8.083, 4.877, 19.012], [0.46, 6.639, 14.997], [5.28, 1.437, 19.14], [4.211, 4.888, 22.758], [9.457, 1.384, 22.759], [6.727, 8.264, 15.28], [7.383, 5.823, 13.83], [8.177, 1.502, 15.386], [8.557, 9.643, 13.72], [2.389, 8.782, 14.149], [4.238, -0.028, 15.595], [4.29, 1.523, 13.058], [5.303, 8.515, 11.325], [1.516, 3.526, 13.706], [8.112, 1.138, 18.375], [8.504, 9.392, 16.574], [4.608, 3.365, 15.098], [1.45, 1.454, 17.835], [3.391, 4.713, 15.071], [10.168, 4.163, 11.251], [8.069, 8.45, 18.899], [2.484, 6.626, 17.056], [8.148, 1.555, 12.794], [1.268, 8.334, 17.483], [10.362, 2.256, 14.076], [5.161, 6.751, 17.2], [5.269, 3.093, 17.017], [1.067, 8.638, 15.478]]}, "notes_on_the_results": {"known_limit": "Where our DFT code holds a lanthanide's 4f shell in the core, it uses pslibrary's PAW files with an added f projector. That projector was set by agreement with VASP, so a repeat in VASP isn't wholly independent. "}, "run_times": ["melt and quench of 2 cells with the learned potential PET-MAD, 64 runs (167 atoms): 2,032 to 8,424 s each on 4 vCPUs (AMD EPYC, Intel Xeon).", "r²SCAN relaxation in our DFT code, 128 runs (167 atoms): 123 to 1,285 s each on 16 vCPUs (AMD EPYC, Intel Xeon).", "HSE06 single point in our DFT code, 4 runs (167 atoms): 502 to 1,219 s each on 16 vCPUs (AMD EPYC, Intel Xeon)."]}